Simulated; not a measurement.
{"formula": "Gd2O2Se", "space_group": "P6_3/mmc", "property": "effective masses", "method": {"name": "r²SCAN without spin–orbit coupling or phonons, as the bare bands' conductivity masses, averaged over each edge's carriers at 300 K", "program": "The DFT code and BoltzTraP2 26.3.1", "known_error": "We have no test on magnets, whose masses depend strongly on the functional."}, "notes": ["A carrier's mass is the harmonic mean over directions.", "The distance to the next band is the least at one k-point, among the states within 0.1 eV of the edge.", "Spin–orbit coupling on its heavy atoms can change the masses markedly.", "The moments are held in their order, which a real crystal may have lost at 300 K. Another order, even of nearly the same energy, can halve or double a heavy mass.", "The remaining notes are on the crystal's structure and ground state.", "The gap in r²SCAN is typically 20 to 30% too narrow, by our tests.", "r²SCAN can choose the wrong magnetic order, or give one to a crystal that really has none."], "caution": "Some of these results are doubtful; see the notes after them.", "structure": {"cell": {"a": 3.883, "c": 13.855}, "sites": [["Gd", "4f", "1/3", "2/3", 0.1045], ["O", "4f", "1/3", "2/3", 0.5627], ["Se", "2b", 0, 0, 0.25]], "relaxed_in": "r²SCAN", "starting_structure": "a calculated one from the Alexandria database"}, "values": {"electron_mass_mₑ": 0.89, "electron_masses_by_direction_mₑ": {"in the ab plane": 0.87, "along c": 0.93}, "electron_density_of_states_mass_mₑ": 0.87, "effective_density_of_conduction_states_at_300_K_per_cm3": 2e+19, "distance_to_the_next_conduction_band_of_its_spin_eV": 0.2, "hole_mass_mₑ": 1.1, "hole_masses_by_direction_mₑ": {"in the ab plane": 0.78, "along c": 4.0}, "hole_density_of_states_mass_mₑ": 2.0, "effective_density_of_valence_states_at_300_K_per_cm3": 7.3e+19, "distance_to_the_next_valence_band_of_its_spin_eV": 0.0}, "ground_state": {"method": "r²SCAN", "program": "dft", "energy_above_hull_meV_per_atom": 5, "magnetic_order": "antiferromagnetic"}, "notes_on_the_results": {"notes": ["Two bands of one spin meet at the valence top, to within 5 meV.", "HSE06 puts a band edge in another valley, so the masses may differ from these.", "The magnetic cell is twice as large as the crystal's primitive cell. That folds the bands, so the next band can be the same one, brought from another wavevector.", "The remaining notes are on the crystal's structure and ground state.", "The crystal lies 5 meV per atom above another structure of this formula, a measured one (COD 2310835) in space group P-3m1."]}, "run_times": {"this_property": ["r²SCAN single point with band energies, 8 runs (20 atoms, 150 k-points, spin-polarised): from 31 s (bands at 56 k-points) to 2.4 min (bands at 160 k-points) on 16 vCPUs (Intel Xeon), summing to 11 min.", "BoltzTraP2, band interpolation and Boltzmann transport (20 atoms, 14 bands, 447 irreducible k-points): 19 s on 4 vCPUs (AMD EPYC).", "Together these used 2.9 vCPU-hours."]}}